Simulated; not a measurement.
{"formula": "Hg3RuO2F6", "space_group": "P-3m1", "property": "relaxed structure and formation energy", "method": {"name": "r²SCAN+rVV10", "program": "our DFT code", "known_error": "On layered crystals in our tests, it missed measured formation enthalpies by 0.08 eV per atom and volumes by 1.9% on average; but in 131 F-rich crystals, r²SCAN+rVV10, mostly without a U, made every volume smaller than the measured one, by 6% on average. Its competing phases and elements may have used any of our builds. Put on one zero, their energies agreed within 0.13 meV per atom in nine of ten, but about one magnetic run in fifty ended in another state."}, "notes": ["A learned potential took the relaxation's first steps, and DFT finished it. No distortion of lower symmetry was looked for, except any that an order of spins or orbitals brings, so the crystal may be unstable against one.", "The values with spin–orbit coupling rest on a further run, with no atom moved and the spins started along c. All the others leave it out. In our tests on six compounds, our DFT code and VASP differed by 0.01 eV per atom on average in the coupling's effect on the formation energy.", "The hull is built from a list of measured and predicted phases of these elements, in the same method. Most of those were relaxed by a learned potential and then loosely by DFT, which in a few left the potential's cell as it was.", "In our tests the cohesive energies of 22 transition metals missed by 0.4 eV per atom on average, and a compound carries its elements' errors in proportion.", "Our list of phases has no other structure of this formula, so none was compared.", "Its gap is called direct or indirect in the zone of the magnetic cell, which is twice as large as the crystal's primitive cell and folds its bands.", "Its two gaps alone don't show whether spin–orbit coupling has inverted the bands.", "Without a U, the gap in r²SCAN+rVV10 of a compound with moments on an open d shell can be several times too narrow.", "With spin–orbit coupling a gap in r²SCAN+rVV10 is usually too narrow, unless the bands are inverted, so it needn't be nearer the real one than the gap without.", "The magnetic orders were compared without spin–orbit coupling, which is strong on Ru, and can change which is lowest.", "r²SCAN+rVV10 can choose the wrong magnetic order, or give one to a crystal that really has none."], "values": {"formation_energy_eV_per_atom": -1.452, "energy_above_hull_meV_per_atom": 104, "cohesive_energy_eV_per_atom": 3.11, "band_gap_eV": 0.65, "gap_is_direct": true, "least_direct_gap_eV": 0.65, "density_g_per_cm3": 7.05, "volume_Å3_per_atom": 16.66, "magnetic_order": "antiferromagnetic", "kind_of_order_is_decided_in_this_method": true, "net_moment_μB_per_formula_unit": 0.0, "formation_energy_with_spin_orbit_eV_per_atom": -1.437, "band_gap_with_spin_orbit_eV": 0.08, "dimensions_of_bonding": 2, "is_polar": false, "nearest_neighbours_Å": {"Ru–F": 1.93, "Hg–O": 2.06}, "neighbours": {"Hg": "2 O at 2.06 Å (180° apart) and 4 F at 2.60 Å", "Ru": "6 F at 1.93 Å [RuF₆ octahedron, angles 87 to 93°]", "O": "3 Hg at 2.06 Å", "F": "1 Ru at 1.93 Å and 2 Hg at 2.60 Å"}, "shortest_distances_of_other_pairs_Å": {"Hg–Hg": 3.43}, "lowest_mixture_of_other_formulas": [{"formula": "HgF2", "space_group": "Pnma", "share_of_atoms": 0.75, "formation_energy_eV_per_atom": -1.662, "structure_is_from": "the Materials Project"}, {"formula": "RuO2", "space_group": "P4_2/mnm", "share_of_atoms": 0.25, "formation_energy_eV_per_atom": -1.236, "structure_is_from": "the Materials Project"}], "energy_above_that_mixture_meV_per_atom": 104}, "structure": {"cell": {"a": 6.85, "c": 4.919}, "sites": [["Hg", "3e", 0.5, 0, 0], ["Ru", "1b", 0, 0, 0.5], ["O", "2d", "1/3", "2/3", 0.1141], ["F", "6i", 0.136, 0.864, 0.7134]], "relaxed_in": "r²SCAN+rVV10", "before_relaxation": {"source": "a calculated one, made by putting other elements into a structure from the Materials Project or the Crystallography Open Database and relaxing it with the learned potential PET-OMat", "space_group": "P-3m1", "cell": {"a": 6.936, "c": 5.401}, "sites": [["Hg", "3e", 0.5, 0, 0], ["Ru", "1b", 0, 0, 0.5], ["O", "2d", "1/3", "2/3", 0.1086], ["F", "6i", 0.1324, 0.8676, 0.7063]]}}, "notes_on_the_results": {"notes": ["Through its 2 O and 4 F, Hg shares edges with 4 Hg, and corners with 4 Ru. Through its 6 F, Ru shares corners with 12 Hg.", "The strongest bonds, judged by their lengths, form layers and separate RuF₆ groups, and the shortest contact between those is Hg–F at 2.60 Å.", "The formation energy is relative to solid Hg, hcp Ru, O₂ molecules and F₂ molecules.", "The HgF₂ in the mixture lies 8 meV per atom below a measured form, which is in space group Fm-3m (COD 1010580)."]}, "run_times": {"relaxation_and_ground_state": ["The learned potential PET-MAD, first guess at the structure, which DFT may not use (12 atoms): 14 s on 4 vCPUs (AMD EPYC).", "Our DFT code, r²SCAN+rVV10 single point, 3 runs (12 atoms, spin-polarised): from 15 s (60 k-points) to 35 s (144 k-points, light settings) on 4 vCPUs (AMD EPYC), summing to 65 s.", "Our DFT code, r²SCAN+rVV10 single point (24 atoms, 75 k-points, spin-polarised, light settings): 27 s on 16 vCPUs (Intel Xeon).", "Our DFT code, r²SCAN+rVV10 relaxation, 4 runs (spin-polarised): from 9 s (12 atoms, 243 k-points, 2 steps) to 33 s (24 atoms, 144 k-points, 2 steps) on 16 vCPUs (Intel Xeon), summing to 75 s.", "Our DFT code, r²SCAN+rVV10 single point, 6 runs (spin-polarised): from 9 s (12 atoms, 288 k-points) to 19 s (24 atoms, 72 k-points, light settings) on 16 vCPUs, summing to 68 s.", "Our DFT code, r²SCAN+rVV10 single point, 3 runs (12 atoms, light settings): from 3 s (80 k-points) to 10 s (72 k-points, spin-polarised) on 4 vCPUs, summing to 18 s.", "Our DFT code, r²SCAN+rVV10 single point with band energies, 3 runs (24 atoms, spin-polarised): from 19 s (36 k-points, bands at 13 k-points) to 45 s (144 k-points, bands at 23 k-points) on 16 vCPUs (Intel Xeon), summing to 99 s.", "Our DFT code, r²SCAN+rVV10+SOC single point with band energies, 2 runs (24 atoms, 36 k-points): 3.2 min (bands at 13 k-points) and 22 min (with a search for the band edges over many further k-points) on 16 vCPUs (Intel Xeon).", "Together these used 8.0 vCPU-hours."]}}